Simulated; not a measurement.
{"formula": "Sr3As4", "space_group": "Fdd2", "property": "piezoelectric response", "method": {"name": "r²SCAN+rVV10, from the Berry phases and stresses of strained cells, the Born charges and the vibrations at Γ, at 0 K, with the response to a field in r²SCAN", "program": "dft", "known_error": "In our tests of r²SCAN on three crystals like wurtzite, d₃₃ was 2 to 20% from the measured one, and a soft crystal's coefficients, or those whose electrons' and atoms' parts largely cancel, can be much further off."}, "notes": ["The coefficients are the independent ones of one domain, in Voigt's notation, with x along a and y in the plane of a and b. e is for a held strain, and d for a free crystal."], "caution": "The crystal's structure or ground state is in some doubt; see the notes after the results.", "structure": {"cell": {"a": 14.845, "b": 17.854, "c": 5.975}, "sites": [["Sr", "8a", 0, 0, 0], ["Sr", "16b", 0.002, 0.1672, 0.4745], ["As", "16b", 0.0859, 0.3299, 0.4811], ["As", "16b", 0.0859, 0.4978, 0.001]], "relaxed_in": "r²SCAN+rVV10", "starting_structure": "a measured one from the Crystallography Open Database"}, "values": {"largest_longitudinal_e_C_per_m2": 0.22, "largest_longitudinal_d_pC_per_N": 4.0, "largest_shear_d_pC_per_N": 8.7, "size_of_hydrostatic_d_pC_per_N": 2.2, "largest_longitudinal_g_mV_m_per_N": 27.9, "largest_thickness_coupling_k2_percent": 0.5, "largest_shear_thickness_coupling_k2_percent": 1.0, "largest_clamped_film_e31f_C_per_m2": 0.15, "largest_harvesting_figure_GPa": 0.2, "e_C_per_m2": {"e15": -0.19, "e24": 0.04, "e31": -0.05, "e32": -0.04, "e33": -0.19}, "d_pC_per_N": {"d15": -8.7, "d24": 1.4, "d31": -0.1, "d32": 0.3, "d33": -2.5}, "elastic_constants_GPa": {"C11": 76.6, "C12": 27.7, "C13": 22.2, "C22": 79.8, "C23": 25.9, "C33": 80.3, "C44": 26.4, "C55": 21.9, "C66": 29.7}}, "ground_state": {"method": "r²SCAN+rVV10", "program": "dft", "energy_above_hull_meV_per_atom": 0, "magnetic_order": "none"}, "notes_on_the_results": {"notes": ["The longitudinal e is largest in size along (x, y, z) = (0.63, 0.00, 0.77), at −0.22 C/m². Of that, +0.06 comes from the electrons with the atoms held, and −0.28 from the atoms' shifts.", "A plate's most nearly longitudinal thickness vibration has a coupling k² of up to 0.5%, with the plate's normal along (x, y, z) = (0.61, 0.00, 0.79). Along it, the static permittivity with the cell held is 15.4, and the stiffness against stretching is 73 GPa. A shear thickness vibration's k² is up to 1.0%, with the normal along a. Its motion is along (x, y, z) = (0.00, 0.00, 1.00), with an e of 0.19 C/m² in size and a stiffness at zero field of 21.9 GPa. The static permittivity along that normal is 18.7.", "In a film that its substrate holds in the plane, the transverse coefficient e₃₁,f, which is the charge on its faces for a stretch in the plane, is up to 0.15 C/m² in size, with the film's normal along (x, y, z) = (0.84, 0.20, 0.50). With that normal, e₃₁,f is +0.15 C/m² for a stretch along (x, y, z) = (−0.54, 0.24, 0.81), against +0.03 for one across that. Of the +0.15, −0.09 comes from the electrons with the atoms held, and +0.24 from the atoms' shifts. The harvesting figure e₃₁,f²/ε is up to 0.2 GPa, with the normal along (x, y, z) = (0.83, 0.18, 0.53), where the film's relative permittivity is 17.1.", "In size, the largest longitudinal d is 4.0 pC/N, along (x, y, z) = (0.73, 0.00, 0.68). The largest voltage coefficient g of a plate with electrodes on its faces, which is d over the free crystal's permittivity, both along its normal, is 27.9 mV m/N, along (x, y, z) = (0.66, 0.00, 0.75). The largest shear coefficient of any cut is 8.7 pC/N in size, with the field along a, and the shear in a plane that contains the field. The hydrostatic coefficient, which is the polarisation that an equal pressure on all sides gives, is 2.2 pC/N in size. For a field along the polar axis, in whichever sense gives the larger result, the least of the three principal strain coefficients is −0.3 pC/N. That is no further from zero than its error of 0.8 pC/N, so its sign isn't settled.", "The remaining notes are on the crystal's structure and ground state.", "At its size, the gap in r²SCAN+rVV10 is typically 20 to 40% too narrow, by our tests, and can be under half the real one."]}, "run_times": {"this_property": ["r²SCAN+rVV10 finite-difference Γ-point phonons with their ground state (14 atoms, 81 k-points): 3.5 min on 16 vCPUs (AMD EPYC).", "r²SCAN DFPT permittivity and Born charges with their ground state (14 atoms, 81 k-points, further k-points of its own for the field's response): 1.8 min on 16 vCPUs (AMD EPYC).", "r²SCAN+rVV10 single point with Berry-phase polarisation, 7 runs (14 atoms, 6×6×6 k-mesh): 86 s to 2.3 min each on 16 vCPUs (AMD EPYC), summing to 14 min.", "Together these used 5.2 vCPU-hours."]}}